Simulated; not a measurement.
{"formula": "Nb9O21(PO4)", "space_group": "I-4", "property": "point defect", "of": {"defect": "interstitial O"}, "method": {"name": "r²SCAN supercell at one k-point, searched from several starting structures in PBEsol, relaxed in VASP, given its energies by single points in our DFT code, corrected for its size, and set against HSE06's band edges", "program": "VASP 6.6.1 for the supercells' structures, with our DFT code for their energies, our DFT code for the band edges and the permittivity, and pydefect 0.10.1 for the correction", "known_error": "This sort of defect wasn't checked systematically, but donors' levels deeper than 0.1 eV were 0.4 eV from measured ones on average, and anion vacancies' 0.6 eV; formation energies were 0.5 eV off for Schottky and Frenkel pairs, nearly all in halides, and a like calculation of neutral oxygen vacancies was 0.8 eV off. All those tests but the oxygen vacancies' had VASP's energies for the supercells, and not our DFT code's. The cells weren't relaxed again in our DFT code, which would usually change the energies only slightly. A capture's relaxation and emission peak are more sensitive to that."}, "notes": ["Charges from +2 to −2 were calculated, in a supercell of 105 atoms whose images lie 11.5 Å apart. There, at one mean-value k-point, away from Γ, VASP relaxed 13 defect structures with PBEsol, and then, with r²SCAN, the best at each charge that the defect held. A relaxation stops, often at its first step in the second functional, once it is predicted to gain under 4 meV more in the first or 8 meV in the second, and that gain is counted. One that runs out of steps may have up to 50 meV left. The size correction (after Kumagai and Oba) uses a static permittivity taken as 49 to over 200 by axis. In our DFT code's perturbation theory with r²SCAN a polar vibration is imaginary, at 150i cm⁻¹, so the crystal has no static permittivity of its own, and that vibration is taken as real and very soft.", "The remaining notes are on the crystal's structure and ground state.", "The gap in r²SCAN is typically 20 to 30% too narrow, by our tests."], "caution": "Some of these results are doubtful; see the notes after them.", "structure": {"cell": {"a": 15.671, "c": 3.823}, "sites": [["Nb", "2a", 0, 0, 0], ["Nb", "8g", 0.1093, 0.2181, -0.0068], ["Nb", "8g", 0.1131, 0.6709, -0.0036], ["P", "2c", 0, 0.5, 0.25], ["O", "2b", 0, 0, 0.5], ["O", "8g", 0.0106, 0.7198, -0.0097], ["O", "8g", 0.0508, 0.4352, 0.469], ["O", "8g", 0.053, 0.116, -0.0023], ["O", "8g", 0.1128, 0.252, 0.4912], ["O", "8g", 0.1554, 0.3553, -0.0095], ["O", "8g", 0.1753, 0.7799, 0.0175]], "relaxed_in": "r²SCAN", "starting_structure": "a measured one from the Crystallography Open Database"}, "values": {"host_band_gap_eV": 3.69, "stable_charges": [2, 1, 0, -2], "transition_levels": [{"charges": "+2/+1", "above_valence_band_eV": 0.39, "below_conduction_band_eV": 3.3}, {"charges": "+1/0", "above_valence_band_eV": 1.55, "below_conduction_band_eV": 2.14}, {"charges": "0/-2", "above_valence_band_eV": 2.36, "below_conduction_band_eV": 1.33}], "formation_energy_with_fermi_level_at_valence_band_top_eV": {"+2": 0.32, "+1": 0.71, "0": 2.26, "-1": 5.3, "-2": 6.98}, "formation_energy_with_fermi_level_in_mid_gap_eV": 2.26, "growth_for_these_energies": {"favours_the_defect": "most", "chemical_potentials_from_elements_at_0_K_eV": {"O": -1.1}, "in_equilibrium_with": ["O₂ gas at 1000 K and 1 bar"]}, "opposite_growth": {"chemical_potentials_from_elements_at_0_K_eV": {"O": -3.36}, "in_equilibrium_with": ["solid Nb₁₂O₂₉ from the Materials Project", "solid NbP from the Materials Project"], "adds_to_formation_energy_eV": 2.26}, "unpaired_electrons": {"+2": 0, "+1": 1, "0": 0, "-2": 0}, "capture_of_a_carrier": {"charge_before": 1, "captures": "electron", "zero_phonon_line_eV": 2.14, "relaxation_energy_eV": null, "mean_phonon_energy_meV": null, "huang_rhys_factor": null, "classical_barrier_to_nonradiative_capture_eV": null, "emission_peak_if_radiative_eV": null, "emission_width_at_300_K_eV": null}}, "ground_state": {"method": "r²SCAN", "program": "our DFT code", "energy_above_hull_meV_per_atom": 0, "magnetic_order": "none"}, "notes_on_the_results": {"notes": ["By its imaginary polar vibration the perfect crystal would distort at 0 K, and these numbers are for the undistorted form.", "Aligned by the mean electrostatic potential, HSE06's valence-band top lies 0.72 eV below r²SCAN's, and its conduction-band bottom 0.31 eV above r²SCAN's, whose gap is 2.65 eV with the supercell's settings. Unless it is said below, a deep level stays put while those edges move, so its depth changes by that edge's shift.", "The formation energies and levels are from single points in our DFT code with r²SCAN, at the same k-point, on the structures that VASP relaxed: the perfect cell's and the defect's at charges of +2, +1, 0, −1 and −2. The elements' energies are our DFT code's too, as the chemical potentials are. The structures, the spins, the orbitals that decide which states count and the relaxation that follows a capture are VASP's. So are r²SCAN's own gap and band edges above, and the energy by which the perfect crystal traps a carrier, which therefore compares only roughly with the energies here.", "The level (0/−2) takes more than one electron at once (negative U), and there the charge −1 lies 0.68 eV higher.", "At a charge of −2, it has 2 Nb at 1.94 to 2.04 Å and 1 O at 2.31 Å. At a charge of 0, it has 1 O at 1.51 Å, and one O atom has moved 0.8 Å away from it. At a charge of +1, with one unpaired electron and 91% of the atoms' spin on two O, it has 1 O at 1.34 Å. At a charge of +2, it has 2 O at 1.43 to 1.53 Å.", "From its element at 0 K, whatever else that would form, it costs 1.10 eV less.", "At a charge of +1 the defect can capture an electron from the conduction-band bottom, which frees 2.14 eV. The energy that the atoms then give to phonons is uncertain, since before they move the captured carrier may lie partly in a band, so it isn't given, and nor is what follows from it. Any error in HSE06's gap passes into these energies.", "O₂ is taken as no richer than at 1000 K and 1 bar, and all else is at 0 K. With the Fermi level less than 0.20 eV below the conduction-band bottom its energy is below zero, so it would form until it had pushed the Fermi level back.", "The level (+2/+1) lies inside r²SCAN's own valence band, and would leave the gap if it moved with that edge to HSE06's. By this method, the last hole at a charge of +2 is bound hardly more deeply, if at all, than one that traps itself in the perfect crystal, which gains 0.69 eV with its self-interaction avoided. So it may belong or pass to the host, and that charge may not be stable. Each charge's spin was chosen at a k-point that splits degenerate levels, and in PBEsol unless another came close there, so a higher one may be the true one. Only its likeliest places were calculated, so a lower one may have been missed. Only the nearest neighbours are listed, so longer bonds may be left out. In such a compound of Nb, HSE06's gap may be too wide as well as too narrow, and the levels' depths err with it. The edges' error also passes into the formation energies of charged states, and of those with a shallow or localised carrier.", "Another form of this crystal is 1 meV per atom lower, so this one may be unstable to a distortion that this supercell can't hold."]}, "run_times": {"this_property": ["Our DFT code, r²SCAN single point (35 atoms, 24 k-points): 21 s on 4 vCPUs (AMD EPYC).", "Our DFT code, HSE06 single point with band energies (35 atoms, 24 k-points, bands at 4 k-points): 5.2 min on 16 vCPUs (AMD EPYC).", "Our DFT code, r²SCAN single point with band energies (35 atoms, 40 k-points, bands at 4 k-points): 15 s on 16 vCPUs (AMD EPYC).", "Our DFT code, r²SCAN DFPT Γ-point phonons, permittivity and Born charges with their ground state (35 atoms, 40 k-points, further k-points of its own for the field's response): 3.6 min on 16 vCPUs (AMD EPYC).", "pydefect, finite-size charge corrections, 14 runs: 2 to 4 s each on 4 vCPUs (AMD EPYC), summing to 45 s.", "Our DFT code, r²SCAN single point, 6 runs (1 k-point): from 40 s (106 atoms, charged cell) to 5.3 min (106 atoms, spin-polarised, charged cell) on 4 vCPUs (Intel Xeon), summing to 15 min.", "Its runs, timed or not, include those on the perfect crystal, and any on an element, but not those behind its hull of competing phases."]}}